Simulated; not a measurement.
{"formula": "AlAsO4", "space_group": "P3_121", "property": "lattice thermal conductivity", "of": {"temperature_K": 300}, "method": {"name": "the phonons' Boltzmann equation with three-phonon, four-phonon and isotope scattering, and wave-like tunnelling between branches, on forces from r²SCAN", "program": "The DFT code, phono3py 4.13 and FourPhonon 1.3, with our own scripts for the force constants", "known_error": "In our test of r²SCAN near 300 K on 44 crystals that are bonded in three dimensions, it lay typically 13% above single crystals' measured values and 50% above polycrystals', and one in ten was off by a factor of 2."}, "notes": ["The conductivity is a mean over directions, for the perfect lattice as it is at 0 K, whether or not that survives to this temperature.", "The force constants were fitted to the forces in 78 randomly displaced supercells, with Born charges found by perturbation theory with r²SCAN.", "The strongest bonds set the cubic forces' share, which says little of a loosely held atom.", "The carriers' medians are weighted by the heat that each mode carries, and that of the free path needn't be the product of the other two. These medians follow whichever modes still carry the heat, so more scattering can raise them.", "The carriers' speed along a direction is only its part that way, and the figures that name no direction are of the mean.", "Branches are counted from the lowest at each wavevector.", "The phonons' mesh has 405 wavevectors, and a listed mode's share of the heat is that of all its equivalent wavevectors together. The modes nearest Γ also stand for the longer waves that the mesh misses, so their shares, and those of the lowest frequencies, depend on the mesh. The four-phonon rates are sampled at random, so the lifetime and share of a mode that is scattered mostly that way can be far off.", "Tunnelling between branches is in the conductivity, and is left out of the shares of the heat and of the medians.", "The grains' walls are taken to scatter every phonon. The values by axis within one grain have the bulk crystal's tunnelling.", "An element's sites are numbered in the order in which the structure lists them.", "Wavevectors q are in the reciprocal axes of the conventional cell.", "The remaining notes are on the crystal's structure and ground state.", "The gap in r²SCAN is typically 20 to 30% too narrow, by our tests."], "structure": {"cell": {"a": 5.039, "c": 11.272}, "sites": [["Al", "3a", 0.458, 0, "1/3"], ["As", "3b", 0.456, 0, "5/6"], ["O", "6c", 0.1094, 0.7024, 0.2807], ["O", "6c", 0.1185, 0.7143, 0.7864]], "relaxed_in": "r²SCAN", "starting_structure": "a measured one from the Crystallography Open Database"}, "values": {"conductivity_W_per_m_K": 4.5, "conductivity_by_axis_W_per_m_K": {"a": 3.3, "b": 3.3, "c": 7.0}, "isotopically_pure_conductivity_W_per_m_K": 4.5, "conductivity_in_100_nm_grains_W_per_m_K": 3.2, "conductivity_by_axis_within_one_100_nm_grain_W_per_m_K": {"a": 2.4, "b": 2.4, "c": 4.8}, "frequency_below_which_heat_is_carried_in_100_nm_grains_cm-1": {"50%": 70, "90%": 252}, "percent_of_heat_by_the_lowest_three_branches_in_100_nm_grains": 51, "lattice_thermal_diffusivity_mm2_per_s": 2.2, "isochoric_heat_capacity_MJ_per_m3_K": 2.01, "heat_carriers": {"median_free_path_nm": 28, "median_speed_km_per_s": 2.9, "median_lifetime_ps": 11, "percent_of_heat_capacity_that_carries_half_the_heat": 0.91}, "heat_carriers_along_the_best_direction": {"median_speed_km_per_s": 2.4, "median_lifetime_ps": 12, "percent_of_heat_capacity_that_carries_half_the_heat": 0.63}, "heat_carriers_along_the_worst_direction": {"median_speed_km_per_s": 1.9, "median_lifetime_ps": 9.0, "percent_of_heat_capacity_that_carries_half_the_heat": 0.56}, "frequency_below_which_heat_is_carried_cm-1": {"50%": 55, "90%": 195}, "percent_of_heat_by_frequency_cm-1": {"0 to 50": 45, "50 to 100": 34, "100 to 150": 7, "150 to 200": 4, "200 to 250": 3, "250 to 300": 2, "over 300": 5}, "percent_of_heat_by_branch": {"1": 12, "2": 28, "3": 24, "4": 8, "5": 8, "6": 2, "7 to 54": 19}, "modes_that_carry_the_most_heat": [{"branch": 2, "at": "q = (1/9, 0, 0)", "equivalent_wavevectors": 6, "frequency_cm-1": 27, "speed_km_per_s": 3.5, "lifetime_ps": 42, "percent_of_heat": 6.4}, {"branch": 3, "at": "q = (0, 0, 1/5)", "equivalent_wavevectors": 2, "frequency_cm-1": 31, "speed_km_per_s": 5.0, "lifetime_ps": 67, "percent_of_heat": 4.8}, {"branch": 3, "at": "q = (1/9, 0, 0)", "equivalent_wavevectors": 6, "frequency_cm-1": 35, "speed_km_per_s": 4.1, "lifetime_ps": 21, "percent_of_heat": 4.2}, {"branch": 3, "at": "q = (1/9, 0, 1/5)", "equivalent_wavevectors": 6, "frequency_cm-1": 51, "speed_km_per_s": 4.8, "lifetime_ps": 16, "percent_of_heat": 3.6}, {"branch": 2, "at": "q = (0, 0, 1/5)", "equivalent_wavevectors": 2, "frequency_cm-1": 20, "speed_km_per_s": 3.7, "lifetime_ps": 89, "percent_of_heat": 3.4}, {"branch": 2, "at": "q = (1/9, 0, 1/5)", "equivalent_wavevectors": 6, "frequency_cm-1": 31, "speed_km_per_s": 3.2, "lifetime_ps": 32, "percent_of_heat": 3.4}, {"branch": 2, "at": "q = (0, 1/9, 1/5)", "equivalent_wavevectors": 6, "frequency_cm-1": 31, "speed_km_per_s": 2.9, "lifetime_ps": 39, "percent_of_heat": 3.3}, {"branch": 3, "at": "q = (0, 1/9, 1/5)", "equivalent_wavevectors": 6, "frequency_cm-1": 49, "speed_km_per_s": 4.9, "lifetime_ps": 14, "percent_of_heat": 3.1}], "heat_capacity_weighted_anharmonic_linewidth_percent_of_frequency": 1.9, "cubic_forces_at_classical_thermal_displacements_percent_of_harmonic": 15, "four_phonon_percent_of_heat_carrying_phonons_scattering": 29, "tunnelling_percent_of_conductivity": 10}, "ground_state": {"method": "r²SCAN", "program": "dft", "energy_above_hull_meV_per_atom": 0, "magnetic_order": "none"}, "notes_on_the_results": {"notes": ["The conductivity would be 48% higher without four-phonon scattering, and unchanged in the relaxation-time approximation.", "Our own correction for the longest sound waves, which phono3py's mesh samples poorly, gives 12% of the conductivity.", "Tunnelling isn't calculated again for the mean values without four-phonon scattering, with one isotope of each element and in grains, but is held at 0.44 W/(m K).", "By the fitted force constants, the lowest optical mode at Γ is 48 cm⁻¹, moving the atoms mostly perpendicular to c, with 48% of its kinetic energy on O (25% on O2 and 23% on O1), 38% on As and 14% on Al; and the lowest mode of the waves that double the cell, at A, is 37 cm⁻¹, moving the atoms mostly perpendicular to c, with 43% of its kinetic energy on As, 41% on O (21% on O2 and 20% on O1) and 16% on Al. Under 40 cm⁻¹ the fit can be off by tens of cm⁻¹, and can hide a weak instability.", "A separate calculation of its harmonic spectrum, by frozen waves, found no imaginary mode at its own wavevectors."]}, "run_times": {"this_property": ["Drawing of randomly displaced supercells: 2 s on 4 vCPUs (AMD EPYC).", "r²SCAN single point, 42 runs: from 10 s (54 atoms, 6 k-points) to 22 s (90 atoms, 2 k-points) on 4 vCPUs (AMD EPYC), summing to 12 min.", "r²SCAN single point, 40 runs: from 7 s (72 atoms, 6 k-points) to 21 s (90 atoms, 2×2×2 k-mesh) on 16 vCPUs (AMD EPYC), summing to 7.9 min.", "r²SCAN DFPT permittivity and Born charges with their ground state (18 atoms, 50 k-points, further k-points of its own for the field's response): 10 s on 16 vCPUs (AMD EPYC).", "phono3py and FourPhonon, phonon Boltzmann transport with three-phonon scattering and randomly sampled four-phonon processes, after a fit of force constants to given forces (18 atoms, 405 three-phonon q-points): 3.6 min on 16 vCPUs (Intel Xeon).", "Together these used 3.9 vCPU-hours."]}}